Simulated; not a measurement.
{"formula": "Gd2Zr2O7", "space_group": "C2/m", "property": "Mössbauer parameters", "of": {"nucleus": "155Gd"}, "method": {"name": "r²SCAN", "program": "dft", "known_error": "In our tests its isomer shifts missed 17 measured ones by 0.02 mm/s on average, of a range of 0.7."}, "notes": ["The parameters are for atoms at rest. Velocities are for the γ ray of 86.5 keV. The coupling is eQVzz, for the ground level's tabulated quadrupole moment Q of +1270 mb (Stone, IAEA, INDC(NDS)-0833, 2021).", "The isomer shift is against a source in SmPd₃, from the density at the nucleus by a straight line that is fitted to the measured shifts of 17 sites. Thirteen of those sites are in closely related silicides, and none is in an oxide. In our tests on three metals, Vzz was 0.4 to 1.6 times the measured one.", "Spin–orbit coupling is left out, which can move the gradients at and beside Gd. In our tests it moved some heavy elements' by next to nothing, and Bi's in Bi₂Se₃ by over half.", "The gradients are those of the magnetic state, whose order, uneven filling of the orbitals or slight distortion can give a site a gradient or an asymmetry that the structure's symmetry forbids.", "The remaining notes are on the crystal's structure and ground state.", "The gap in r²SCAN is typically 20 to 30% too narrow, by our tests.", "r²SCAN can choose the wrong magnetic order, or give one to a crystal that really has none."], "caution": "The crystal's structure or ground state is in some doubt; see the notes after the results.", "structure": {"cell": {"a": 7.002, "b": 9.578, "c": 5.59, "beta": 99.97}, "sites": [["Gd", "4g", 0, 0.3083, 0], ["Zr", "4i", 0.256, 0, 0.4012], ["O", "2c", 0, 0, 0.5], ["O", "4i", 0.4423, 0, 0.7279], ["O", "8j", 0.2327, 0.1719, 0.2023]], "relaxed_in": "r²SCAN", "starting_structure": "a calculated one from the Alexandria database"}, "values": {"sites": {"Gd": {"isomer_shift_mm_per_s": 0.52, "quadrupole_coupling_mm_per_s": -6.46, "Vzz_1e21_V_per_m2": -14.7, "asymmetry": 0.34, "Vzz_axis": "at 44° to its shortest bond (to O)"}}}, "ground_state": {"method": "r²SCAN", "program": "dft", "energy_above_hull_meV_per_atom": 117, "magnetic_order": "antiferromagnetic"}, "notes_on_the_results": {"notes": ["No hyperfine field is given, since in our tests at Eu and Gd its contact part was 3 to 8 times the whole measured field.", "The remaining notes are on the crystal's structure and ground state.", "Another structure of this formula, one from the Materials Project in space group Fd-3m, lies 99 meV per atom below the crystal."]}, "run_times": {"this_property": ["r²SCAN single point with electric field gradients (11 atoms, 240 k-points, spin-polarised): 33 s on 16 vCPUs (AMD EPYC)."]}}